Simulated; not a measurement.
{"material": "amorphous Zn₀.₉Al₀.₁O₁.₀₅ on 4H-SiC", "family": "amorphous insulators on GaN and silicon carbide", "design": {"channel": "4H-SiC", "host": "Zn", "guest": "Al", "share": 0.1, "nitrogen": 0}, "what": "one cell of amorphous Zn₀.₉Al₀.₁O₁.₀₅", "formula": "Al6Zn58O67", "method": "Quenched from the melt with the learned potential PET-MAD, which also gave the vibrations, and relaxed with its cell in r²SCAN (our DFT code). The gap with vibrations is from one snapshot, so its difference from the gap at rest is noisy. A gap is at Γ. It passes over one filled level for every 20 anions, and up to as many empty ones that are spread over fewer than ten atoms. The optical permittivity is from r²SCAN in VASP.", "check_against_measurements": {"summary": "Barriers for holes were compared with 18 photoemission values from three groups, mostly of simple oxides on GaN. A change of insulator within one group's values was 0.63 eV off, against 1.03 eV for predicting no change, but among the metal oxides alone it was hardly better than predicting no change. Barriers for electrons failed the same check (1.6 eV off, no better than no change), and oxynitrides, the interface's own dipole and the other properties are unchecked.", "properties": {"barrier for holes": {"bar": "missed, with an error in a change of 0.63 eV, where 0.5 was allowed and predicting no change gives 1.03", "least_change_taken_as_resolved": "0.65 eV"}}, "failed": {"barrier for electrons": "an error in a change of 1.63 eV, against a bar of 0.50 and 1.60 for predicting no change"}}, "known_limit": "Against 12 measured cases on GaN and SiC, ten of this method's conduction edges were within about 0.8 eV, as often high as low. MgO's was about 3 eV too low, and that of an oxide of Al and Ti 1.5 eV too high. So a change in the barrier for electrons between insulators was no better than predicting none.", "caveats": ["By our own rule, a cell is partly crystallised if its cations' strongest Bragg peak is over half a perfect crystal's. Glassy ones have 0.15 to 0.4 of it, and some lie between.", "The hybrid's gaps of these glasses can miss those of real films by about 2 eV either way. Silica's is 9.9 eV against a measured 8.9 (Afanas'ev and Stesmans, 2000), and MgO's barriers on GaN are 2.3 eV for holes and 0.1 for electrons, against a measured 1.2 and 2.8 (Supardan and colleagues, 2019)."], "quench_ps": 15.6, "partly_crystallised": false, "density_g_cm3": 5.095, "optical_permittivity_zz": 3.671, "gap_ev": {"r2scan": 1.499, "hse06": 2.725, "dielectric_dependent_pbe0": 3.667, "dielectric_dependent_pbe0_with_vibrations": 3.524}, "cations": {"Al": {"anions_around": 4.167, "median_bond_angstrom": 1.766}, "Zn": {"anions_around": 3.914, "median_bond_angstrom": 1.974}}, "largest_force_left_ev_angstrom": 0.027, "structure_from_learned_potential": {"lattice_angstrom": [[11.792, 0.0, 0.0], [0.0, 11.792, 0.0], [0.0, 0.0, 11.792]], "sites_fractional": [["Zn", 0.1556, 0.3195, 0.9281], ["O", 0.2245, 0.3103, 0.5512], ["O", 0.7885, 0.1234, 0.0558], ["Zn", 0.0253, 0.8841, 0.1794], ["Zn", 0.5042, 0.2418, 0.3685], ["Zn", 0.032, 0.1345, 0.7657], ["O", 0.3717, 0.5855, 0.894], ["O", 0.1587, 0.3318, 0.2773], ["Zn", 0.2425, 0.3857, 0.4031], ["O", 0.9236, 0.7811, 0.2822], ["Al", 0.3956, 0.6083, 0.3374], ["Zn", 0.4048, 0.0403, 0.4751], ["O", 0.9723, 0.7299, 0.6869], ["Al", 0.9906, 0.7056, 0.8301], ["Zn", 0.6308, 0.2087, 0.5799], ["O", 0.6132, 0.5545, 0.7877], ["Zn", 0.6055, 0.9203, 0.5948], ["Zn", 0.7805, 0.7208, 0.0111], ["O", 0.0157, 0.9035, 0.5109], ["Zn", 0.5975, 0.6581, 0.6709], ["Zn", 0.5558, 0.1681, 0.7875], ["Zn", 0.9146, 0.4827, 0.9498], ["O", 0.5596, 0.2029, 0.9502], ["Zn", 0.1098, 0.3761, 0.6601], ["O", 0.5322, 0.4583, 0.0232], ["O", 0.6393, 0.6056, 0.5237], ["Zn", 0.1384, 0.8146, 0.0028], ["O", 0.4251, 0.7278, 0.4223], ["O", 0.3124, 0.6261, 0.2169], ["O", 0.7381, 0.9669, 0.8685], ["O", 0.3298, 0.5164, 0.4422], ["O", 0.2677, 0.0923, 0.3983], ["O", 0.7722, 0.5026, 0.3133], ["O", 0.9312, 0.0054, 0.7578], ["O", 0.6244, 0.3648, 0.4895], ["Zn", 0.9215, 0.8801, 0.6466], ["O", 0.2069, 0.4163, 0.7951], ["Zn", 0.2941, 0.0567, 0.7603], ["Zn", 0.3469, 0.7832, 0.1614], ["Zn", 0.2139, 0.6085, 0.545], ["Zn", 0.8983, 0.9427, 0.9184], ["O", 0.5211, 0.5292, 0.3145], ["Al", 0.7903, 0.8488, 0.2685], ["Zn", 0.391, 0.2022, 0.944], ["O", 0.5218, 0.9509, 0.9688], ["O", 0.0541, 0.1904, 0.9295], ["O", 0.0287, 0.5427, 0.2696], ["O", 0.5546, 0.9677, 0.4445], ["O", 0.6261, 0.7345, 0.9525], ["Zn", 0.0041, 0.7559, 0.4304], ["O", 0.2985, 0.3177, 0.0194], ["Zn", 0.9239, 0.5095, 0.3931], ["Zn", 0.3843, 0.8074, 0.6513], ["O", 0.7785, 0.1316, 0.5551], ["Zn", 0.3696, 0.2761, 0.6251], ["Zn", 0.1459, 0.0778, 0.0213], ["O", 0.3067, 0.8235, 0.0067], ["O", 0.0914, 0.7358, 0.1374], ["Zn", 0.9589, 0.014, 0.3949], ["O", 0.0179, 0.1608, 0.4439], ["O", 0.6071, 0.0567, 0.6864], ["Zn", 0.5814, 0.413, 0.7311], ["O", 0.5039, 0.7899, 0.2007], ["O", 0.0405, 0.9497, 0.0164], ["Zn", 0.7251, 0.1782, 0.1864], ["O", 0.7633, 0.8663, 0.6001], ["O", 0.303, 0.6644, 0.6757], ["O", 0.0813, 0.5214, 0.591], ["Zn", 0.1561, 0.9469, 0.5714], ["Zn", 0.6568, 0.6132, 0.3368], ["O", 0.7529, 0.8424, 0.1259], ["O", 0.1627, 0.0825, 0.6663], ["Zn", 0.7718, 0.0375, 0.7094], ["Zn", 0.6148, 0.8606, 0.8415], ["O", 0.9032, 0.7761, 0.9211], ["Zn", 0.2875, 0.8194, 0.4089], ["O", 0.8913, 0.3483, 0.4242], ["Zn", 0.7629, 0.734, 0.5081], ["Zn", 0.7026, 0.0544, 0.4237], ["Zn", 0.9496, 0.655, 0.1701], ["Zn", 0.9075, 0.2341, 0.5457], ["Zn", 0.5918, 0.8397, 0.0818], ["Zn", 0.834, 0.3476, 0.759], ["O", 0.1344, 0.7079, 0.8757], ["O", 0.8173, 0.3498, 0.9266], ["O", 0.3912, 0.1934, 0.7664], ["O", 0.4702, 0.1898, 0.5186], ["Zn", 0.6582, 0.0649, 0.9732], ["O", 0.6798, 0.3416, 0.1549], ["O", 0.0759, 0.449, 0.0052], ["O", 0.2325, 0.1134, 0.1544], ["Al", 0.9531, 0.583, 0.6406], ["Zn", 0.5318, 0.4179, 0.1882], ["O", 0.8464, 0.5751, 0.0713], ["Zn", 0.5464, 0.597, 0.9304], ["Zn", 0.3697, 0.4576, 0.9921], ["Zn", 0.9096, 0.2305, 0.0174], ["O", 0.9009, 0.6384, 0.4984], ["Zn", 0.3392, 0.5142, 0.741], ["Zn", 0.7331, 0.4709, 0.5495], ["O", 0.162, 0.7096, 0.4219], ["Zn", 0.001, 0.2656, 0.3165], ["O", 0.8116, 0.983, 0.3295], ["O", 0.6729, 0.2856, 0.7298], ["O", 0.3133, 0.9131, 0.5484], ["O", 0.3432, 0.8932, 0.7958], ["O", 0.6607, 0.1899, 0.3312], ["O", 0.6965, 0.7694, 0.3568], ["O", 0.2815, 0.894, 0.2663], ["O", 0.5446, 0.8058, 0.6986], ["Zn", 0.1367, 0.5408, 0.8778], ["Al", 0.3761, 0.9362, 0.9384], ["Al", 0.2149, 0.0264, 0.2734], ["O", 0.8438, 0.4784, 0.6568], ["Zn", 0.4947, 0.4751, 0.4923], ["O", 0.4417, 0.4269, 0.6475], ["O", 0.0684, 0.0005, 0.2757], ["Zn", 0.0723, 0.4213, 0.1646], ["Zn", 0.5341, 0.8328, 0.3517], ["O", 0.9765, 0.2751, 0.693], ["O", 0.297, 0.0642, 0.9353], ["O", 0.9344, 0.314, 0.1671], ["O", 0.42, 0.3165, 0.2581], ["Zn", 0.2863, 0.2608, 0.1851], ["Zn", 0.7349, 0.3407, 0.3612], ["O", 0.9754, 0.5568, 0.8144], ["Zn", 0.1679, 0.1629, 0.508], ["Zn", 0.1597, 0.6476, 0.2635], ["Zn", 0.2977, 0.7302, 0.8459], ["Zn", 0.655, 0.3375, 0.9869], ["Zn", 0.8135, 0.439, 0.1641]]}, "structure_after_r2scan": {"lattice_angstrom": [[11.561, -0.179, -0.124], [-0.179, 11.982, 0.046], [-0.124, 0.046, 11.83]], "sites_fractional": [["Zn", 0.1497, 0.3186, 0.9258], ["O", 0.23, 0.314, 0.5438], ["O", 0.7846, 0.1271, 0.0643], ["Zn", 0.0319, 0.8819, 0.1831], ["Zn", 0.5069, 0.2531, 0.378], ["Zn", 0.0343, 0.133, 0.7623], ["O", 0.372, 0.5838, 0.8953], ["O", 0.1596, 0.3323, 0.2726], ["Zn", 0.2663, 0.3801, 0.3906], ["O", 0.9249, 0.7801, 0.2884], ["Al", 0.3983, 0.6129, 0.334], ["Zn", 0.4064, 0.0403, 0.479], ["O", 0.9743, 0.7256, 0.6819], ["Al", 0.9891, 0.7019, 0.8258], ["Zn", 0.6298, 0.2046, 0.5817], ["O", 0.6267, 0.5557, 0.799], ["Zn", 0.6064, 0.9161, 0.6014], ["Zn", 0.7807, 0.7191, 0.0091], ["O", 0.0151, 0.9025, 0.508], ["Zn", 0.6047, 0.6589, 0.6825], ["Zn", 0.5576, 0.1648, 0.7888], ["Zn", 0.9114, 0.4844, 0.9492], ["O", 0.5609, 0.2017, 0.9502], ["Zn", 0.1142, 0.3751, 0.6527], ["O", 0.5316, 0.4538, 0.0218], ["O", 0.6316, 0.6013, 0.5328], ["Zn", 0.1369, 0.8097, 0.0017], ["O", 0.4271, 0.7326, 0.4157], ["O", 0.312, 0.6396, 0.2157], ["O", 0.744, 0.9701, 0.8733], ["O", 0.3382, 0.5201, 0.4408], ["O", 0.2645, 0.0862, 0.4009], ["O", 0.7772, 0.5027, 0.312], ["O", 0.9351, 0.0004, 0.7524], ["O", 0.615, 0.3692, 0.4769], ["Zn", 0.9219, 0.8759, 0.645], ["O", 0.2062, 0.4158, 0.795], ["Zn", 0.2947, 0.0546, 0.7594], ["Zn", 0.3448, 0.7973, 0.1663], ["Zn", 0.2166, 0.605, 0.5422], ["Zn", 0.9042, 0.937, 0.915], ["O", 0.522, 0.5448, 0.2923], ["Al", 0.7917, 0.8469, 0.2707], ["Zn", 0.3899, 0.2, 0.943], ["O", 0.5243, 0.9527, 0.9621], ["O", 0.0507, 0.1863, 0.9298], ["O", 0.0287, 0.5422, 0.267], ["O", 0.5551, 0.9689, 0.4539], ["O", 0.6199, 0.7374, 0.9581], ["Zn", 0.0032, 0.7531, 0.4374], ["O", 0.2981, 0.3123, 0.0175], ["Zn", 0.9334, 0.5064, 0.3968], ["Zn", 0.3819, 0.8071, 0.6552], ["O", 0.7768, 0.1309, 0.5589], ["Zn", 0.3724, 0.2783, 0.6286], ["Zn", 0.1466, 0.0751, 0.0208], ["O", 0.3084, 0.8219, 0.0059], ["O", 0.0827, 0.7364, 0.136], ["Zn", 0.9592, 0.0134, 0.3922], ["O", 0.0155, 0.1609, 0.4413], ["O", 0.6069, 0.0512, 0.6934], ["Zn", 0.5946, 0.4164, 0.7411], ["O", 0.4963, 0.8555, 0.2013], ["O", 0.0443, 0.9437, 0.0134], ["Zn", 0.7189, 0.1799, 0.1906], ["O", 0.7605, 0.8541, 0.6014], ["O", 0.305, 0.6606, 0.6764], ["O", 0.0794, 0.5186, 0.5879], ["Zn", 0.1585, 0.9503, 0.569], ["Zn", 0.6659, 0.6124, 0.325], ["O", 0.7585, 0.8328, 0.1275], ["O", 0.1643, 0.0845, 0.6615], ["Zn", 0.7747, 0.0394, 0.7141], ["Zn", 0.6144, 0.8639, 0.8452], ["O", 0.8991, 0.7718, 0.9105], ["Zn", 0.2873, 0.8201, 0.4092], ["O", 0.8931, 0.3469, 0.4214], ["Zn", 0.7585, 0.7266, 0.5081], ["Zn", 0.7026, 0.0544, 0.4247], ["Zn", 0.9401, 0.6549, 0.1771], ["Zn", 0.9085, 0.2342, 0.5425], ["Zn", 0.5942, 0.843, 0.0828], ["Zn", 0.8379, 0.3428, 0.7579], ["O", 0.1347, 0.7037, 0.876], ["O", 0.8163, 0.3481, 0.9253], ["O", 0.3915, 0.1928, 0.7671], ["O", 0.4684, 0.1891, 0.5238], ["Zn", 0.6593, 0.0646, 0.9748], ["O", 0.6745, 0.3411, 0.1614], ["O", 0.0769, 0.4479, 0.0023], ["O", 0.2414, 0.1099, 0.1537], ["Al", 0.952, 0.5784, 0.6401], ["Zn", 0.5272, 0.4202, 0.1888], ["O", 0.8422, 0.5727, 0.0689], ["Zn", 0.5485, 0.5953, 0.9355], ["Zn", 0.3664, 0.4521, 0.985], ["Zn", 0.9087, 0.2306, 0.0186], ["O", 0.8962, 0.6317, 0.4984], ["Zn", 0.3431, 0.5146, 0.7416], ["Zn", 0.7315, 0.4707, 0.5406], ["O", 0.1609, 0.7063, 0.4242], ["Zn", 0.0015, 0.2659, 0.3143], ["O", 0.8056, 0.9794, 0.3307], ["O", 0.6716, 0.2841, 0.7253], ["O", 0.3149, 0.91, 0.5485], ["O", 0.3389, 0.8926, 0.7947], ["O", 0.6576, 0.1889, 0.3348], ["O", 0.6943, 0.766, 0.3555], ["O", 0.2536, 0.8896, 0.2666], ["O", 0.5445, 0.8008, 0.7052], ["Zn", 0.1369, 0.5387, 0.8741], ["Al", 0.3748, 0.9358, 0.9364], ["Al", 0.2092, 0.0281, 0.2729], ["O", 0.8418, 0.4704, 0.653], ["Zn", 0.4949, 0.4863, 0.5058], ["O", 0.4479, 0.4275, 0.6572], ["O", 0.0574, 0.0142, 0.2633], ["Zn", 0.0737, 0.4253, 0.1629], ["Zn", 0.5387, 0.8397, 0.3548], ["O", 0.9792, 0.2727, 0.6924], ["O", 0.296, 0.0604, 0.933], ["O", 0.9324, 0.3159, 0.1657], ["O", 0.4086, 0.3272, 0.2743], ["Zn", 0.2833, 0.2597, 0.1827], ["Zn", 0.7337, 0.3418, 0.3567], ["O", 0.9716, 0.5551, 0.8109], ["Zn", 0.1703, 0.1669, 0.5049], ["Zn", 0.1576, 0.6546, 0.2632], ["Zn", 0.3008, 0.7279, 0.8495], ["Zn", 0.6543, 0.3362, 0.9914], ["Zn", 0.8151, 0.4381, 0.1644]]}, "run_times": ["r²SCAN and HSE06 on the channel's crystal in our DFT code (8 atoms): 8 s on 16 vCPUs (Intel Xeon).", "melt, quench and vibrations of the glass with PET-MAD, 6 runs (131 atoms): 2,830 to 7,394 s each on 4 vCPUs (AMD EPYC).", "r²SCAN relaxation of the glass in our DFT code, 6 runs (131 atoms): 247 to 919 s each on 16 vCPUs (AMD EPYC).", "levels of the glass in our DFT code, once with HSE06 and twice with dielectric-dependent PBE0, 6 runs (131 atoms): 426 to 666 s each on 16 vCPUs (AMD EPYC).", "melt and quench of the insulator on the channel with PET-MAD, 10 runs (309 atoms): 797 to 2,002 s each on 16 vCPUs (AMD EPYC, Intel Xeon).", "r²SCAN relaxation of the stack in our DFT code, 10 runs (405 atoms): 226 to 1,114 s each on 16 vCPUs (AMD EPYC, Intel Xeon)."]}